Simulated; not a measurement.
{"formula": "KNaGdTaO5", "space_group": "P4/nmm", "property": "refractive index and optical absorption", "method": {"name": "r²SCAN by independent particles, moved to HSE06's gap, without excitons, local fields, phonons or spin–orbit coupling", "program": "dft", "known_error": "We have no test on magnets, and in our tests on 54 other crystals with direct gaps over 1.2 eV, it missed the refractive index measured below the gap by 3% on average."}, "notes": ["In a magnet one shift for all transitions is crude, and those within an ion's own shell, which colour many such crystals, are missing. r²SCAN misplaces the f levels of Gd, so the transitions from or to them are unreliable.", "The onsets share the error of HSE06's gap. In our tests on 35 oxides of early transition metals to which it gave over 4 eV, HSE06's gap was always wider than the measured one, mostly an edge of absorption, by 1.0 eV on average.", "The remaining notes are on the crystal's structure and ground state.", "In a wide-gap oxide of Ti, V, Nb, Ta, Mo or W, the gap in r²SCAN is typically 0 to 15% below the measured edge of absorption, by our tests.", "r²SCAN can choose the wrong magnetic order, or give one to a crystal that really has none."], "caution": "The crystal's structure or ground state is in some doubt; see the notes after the results.", "structure": {"origin_choice": 2, "cell": {"a": 5.666, "c": 8.215}, "sites": [["K", "2a", 0.75, 0.25, 0], ["Na", "2c", 0.25, 0.25, 0.2413], ["Gd", "2b", 0.75, 0.25, 0.5], ["Ta", "2c", 0.25, 0.25, 0.7394], ["O", "2c", 0.25, 0.25, 0.9641], ["O", "8j", 0.018, 0.018, 0.6677]], "relaxed_in": "r²SCAN", "starting_structure": "a calculated one from the Materials Project"}, "values": {"refractive_index_at_long_wavelengths": 1.84, "electronic_permittivity": 3.37, "refractive_index_at_589_nm": 1.86, "refractive_index_at_589_nm_by_polarisation": {"across c": 1.87, "along c": 1.86}, "birefringence_at_long_wavelengths": 0.009, "birefringence_at_589_nm": 0.011, "abbe_number": 44, "onset_of_direct_absorption_at_1_per_μm_eV": 6.08, "onset_above_band_gap_eV": 1.22, "onset_of_direct_absorption_at_10_per_μm_eV": 6.38, "direct_absorption_at_589_nm_per_μm": 0, "efficiency_of_an_ideal_solar_cell_0.5_μm_thick_by_direct_absorption_percent": 0.0}, "ground_state": {"method": "r²SCAN", "program": "dft", "energy_above_hull_meV_per_atom": 0, "magnetic_order": "ferromagnetic", "kind_of_order_is_decided_in_this_method": false}, "notes_on_the_results": {"notes": ["Every transition is moved up by 1.14 eV, which makes the least direct gap 4.86 eV, as in HSE06. That is also its band gap.", "The transition across r²SCAN's least direct gap, at Z, is forbidden or nearly so: its Kane energy 2|p|²/m is under 0.01 eV. The first transition at that point whose mean Kane energy is 1 eV or more lies 1.62 eV higher.", "Direct absorption that is under 1 per μm, but can still matter in a thick piece, begins at the least direct gap of 4.86 eV.", "Some polarisation reaches 1 per μm at 6.05 eV, and at 6.29 eV all of them do, a spread of 0.25 eV. By axis, it is first reached at 6.05 eV across c and 6.29 eV along c.", "Up to 12 eV, the mean ε₂, smoothed, has peaks of 4.1 at 7.9 eV, 4.9 at 8.6 eV and 5.3 at 10.3 eV.", "The remaining notes are on the crystal's structure and ground state.", "The magnetic order is undecided, since the lowest states are too close to rank with confidence.", "The gap depends on the order: in r²SCAN and on the same k-points, another state, with opposed spins and no net moment, has a gap that is 0.31 eV wider."]}, "run_times": {"this_property": ["HSE06 single point (18 atoms, 32 k-points, spin-polarised): 40 s on 16 vCPUs (AMD EPYC).", "r²SCAN single point with independent-particle optics (18 atoms, 150 k-points, 90 empty bands, spin-polarised): 16 min on 4 vCPUs (AMD EPYC).", "r²SCAN single point with independent-particle optics (18 atoms, 150 k-points, 1 k-point for the optics, 66 empty bands, spin-polarised): 30 s on 16 vCPUs (AMD EPYC).", "Together these used 81 vCPU-minutes."]}}